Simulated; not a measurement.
{"step": "CH3CCCCH* + O* → CH2CCCCH* + OH*", "face": "Mo(110)", "about": "Part of a network of reactions for the thermal atomic layer deposition of Mo on itself. The slab was cut from the crystal at rev-vdW-DF2's lattice (a = 3.149 Å), and is 6.7 Å thick, with its lowest 50% of atoms held. In rev-vdW-DF2's tests of this slab with Cl, CO and an adatom, a finer k-mesh than the energies' moved an energy of adsorption by up to 0.03 eV (1.5%), a wider cell (where the site was the same) by 0.02 eV (0.8%), and more held layers by 0.02 eV (0.9%), where the percentages are of those energies' mean size. ", "method": "Plane-wave PAW DFT in our DFT code. rev-vdW-DF2 made the structures and vibrations, from starts that learned potentials proposed, and r²SCAN+rVV10, optB88-vdW and RPBE are single points on those structures. optB88-vdW is close kin to rev-vdW-DF2, so their agreement shows little, and RPBE has no dispersion, so it binds large fragments too weakly. A star marks what is adsorbed. Each fragment is alone in its cell on a clean face, where a film that grows is crowded and rough. Energies are electronic, with no zero-point energy unless they say so. The slab is Mo64, with its lowest 32 atoms held, in a cell of 1.12 nm² by 22.5 Å, with a dipole correction. Its k-mesh is 2×2 shifted for structures and 3×3 for energies, which are extrapolated from a Gaussian smearing of 0.2 eV. Each energy had a search for lower electronic states. rev-vdW-DF2's also tested for a magnet, and the other methods have spin only where it found one. Wavenumbers are with the slab held still, so by the reduced mass the stretch of a bond to one of its atoms is too low, by up to about half where that atom is much the lighter. Reactants and products are each at their lowest found, and apart, from runs that aren't among those timed here. Atoms count as bonded within 1.22 times the sum of their covalent radii plus 0.1 Å, and hollows of different stacking aren't told apart.", "search": "The learned potential PET-MAD began 18 scans and 40 guesses with the bonds half made, and refined the lowest, which it also tried at 24 other places. Another learned potential climbed from 32 copies of the lowest tops. DFT tried 3 of the lowest paths, and a lower one may exist. Moves between sites and conformers are taken to be faster than the step. One calculator jumped between all these structures, which is the likely cause of any warning on its trajectory's energy.", "known_errors": ["Against 15 barriers of small molecules on Ru, Rh, Ir and NiAl, derived from measurements (three are those of functionals that match molecular beams, one of them RPBE), the mean absolute error was 0.41 eV (46% of the mean size) in rev-vdW-DF2, 0.50 (55%) in r²SCAN+rVV10, 0.35 (39%) in optB88-vdW and 0.16 (18%) in RPBE. On average rev-vdW-DF2 put the 7 from the gas 0.56 eV (77%) too low, the 5 splittings on the surface 0.29 eV (31%) too low and the 3 recombinations 0.28 eV (22%) too high. In rev-vdW-DF2, 29 differences between them of over 0.2 eV (0.87 on average) were 58% off, and 86% had the right sign. So rev-vdW-DF2 missed our pass mark (0.2 eV and 25%, with differences under 50% off and 85% right in sign). RPBE met it. Trends between faces are barely tested. No measured case had a halogen, a precursor or a large ligand, or was on Mo or a silicide.", "A random 162 steps were searched again on PET-MAD alone, about three times as hard and from another seed. In rev-vdW-DF2 its top was over 0.1 eV lower (about 14% of a typical barrier) in 24, and that much higher in 11. Only 10 of the lower ones were converged saddles that lead to the products, and those were at most 0.5 eV lower.", "As a test of the program alone, VASP made r²SCAN+rVV10 single points on the same structures for 1099 steps of smaller fragments without spin. Its barriers differed from our DFT code's by a mean 0.004 eV (0.6% of their mean size), and by at most 0.03."], "outcome": "The top is a saddle that was converged on DFT's forces, with a negative curvature along its mode. DFT relaxations from its two sides gave the structures before and after it. Those could stop at 0.05 eV/Å, so either may be a shelf and no true minimum.", "top_above_the_reactants_eV": {"rev-vdW-DF2": 1.59, "r²SCAN+rVV10": 1.65, "optB88-vdW": 1.66, "RPBE": 1.7, "range": "0.11 eV, 7% of their mean size (0.07 eV without RPBE)"}, "reaction_energy_eV": {"rev-vdW-DF2": 1.16, "r²SCAN+rVV10": 1.19, "optB88-vdW": 1.18, "RPBE": 1.25, "range": "0.09 eV, 8% of their mean size (0.03 eV without RPBE)", "signs": "agree"}, "rates": {"about": "By transition-state theory, at kT/h over the highest in free energy of the top and the two sides, with no tunnelling, diffusion or count of equivalent paths. Where two fragments meet, a constant is per site, and is to be multiplied by both coverages. The adsorbate's atoms vibrate harmonically on a rigid slab, with imaginary modes and those under 50 cm⁻¹ raised to that, which understates the entropy of what is loosely bound.", "°C": [200, 300, 400], "forward": {"rev-vdW-DF2_zero_point_change_to_the_top_eV": -0.15, "rev-vdW-DF2_prefactor_over_the_top_at_300_°C_per_s": "4.3e+12", "log10_rate_constant_per_s": {"rev-vdW-DF2": [-2.8, -0.1, 1.8], "r²SCAN+rVV10": [-3.4, -0.6, 1.4], "optB88-vdW": [-3.5, -0.6, 1.4], "RPBE": [-4.0, -1.1, 1.0], "range": [1.2, 1.0, 0.8], "range_without_RPBE": [0.7, 0.5, 0.4]}}, "backward": {"rev-vdW-DF2_zero_point_change_to_the_top_eV": -0.11, "rev-vdW-DF2_prefactor_over_the_top_at_300_°C_per_s": "4.4e+12", "log10_rate_constant_per_s": {"rev-vdW-DF2": [9.2, 9.8, 10.3], "r²SCAN+rVV10": [8.9, 9.5, 10.0], "optB88-vdW": [8.8, 9.5, 9.9], "RPBE": [9.0, 9.7, 10.1], "range": [0.4, 0.3, 0.4], "range_without_RPBE": [0.4, 0.3, 0.4]}}}, "in_rev-vdW-DF2": {"apart": {"CH3CCCCH*": "C to 3 Mo (×4)", "O*": "O to 3 Mo", "CH2CCCCH*": "C to 3 Mo (×4); C to 1 Mo", "OH*": "O to 3 Mo"}, "along_the_path": {"before": {"eV_against_the_top_on_the_structures_mesh": -1.42, "parting_C6–H9_Å": 1.1, "forming_H9–O10_Å": 2.52, "bonded": "C to 3 Mo (×4); O to 3 Mo"}, "top": {"eV_against_the_top_on_the_structures_mesh": 0.0, "parting_C6–H9_Å": 1.5, "forming_H9–O10_Å": 1.17, "bonded": "C to 3 Mo (×4); C to 1 Mo; O to 3 Mo"}, "after": {"eV_against_the_top_on_the_structures_mesh": -0.48, "parting_C6–H9_Å": 3.5, "forming_H9–O10_Å": 0.97, "bonded": "C to 3 Mo (×4); C to 1 Mo; O to 3 Mo"}}, "at_the_top": {"bonds_to_the_slab_Å": {"C1–Mo(s)": [2.18, 2.28, 2.31], "C3–Mo(s)": [2.21, 2.21, 2.38], "C4–Mo(s)": [2.23, 2.28, 2.51], "C5–Mo(s)": [2.15, 2.34, 2.6], "C6–Mo(s)": [2.48], "O10–Mo(s)": [2.05, 2.07, 2.46]}, "own_bonds_Å": {"C1–C3": 1.43, "C3–C4": 1.4, "C4–C5": 1.39, "C5–C6": 1.44, "H9–O10": 1.17}, "bader_charge_e": -2.69, "bader_charges_e": {"C1": -0.59, "C3": -0.46, "C4": -0.47, "C5": -0.4, "C6": -0.26, "O10": -1.12}, "work_function_eV": {"clean": 4.84, "with_it": 4.45}, "d_band_centre_of_the_bonded_atoms_when_clean_eV": -0.21, "largest_move_of_a_slab_atom_Å": 0.16, "wavenumbers_cm-1": "1110i 127 213 237 281 292 330 360 367 390 418 453 489 523 573 592 697 728 899 973 1011 1057 1149 1246 1382 1401 1510 2930 2946 3062", "structure_Å": "C1 0.00 0.00 1.58; H2 -0.51 0.18 2.54; C3 1.06 -0.96 1.56; C4 1.12 -2.36 1.64; C5 1.85 -3.54 1.71; C6 2.91 -4.04 2.56; H7 2.82 -5.08 2.88; H8 3.20 -3.36 3.38; H9 4.26 -3.68 2.03; O10 5.16 -3.23 1.44; Mo(s) -0.39 -1.70 0.07; Mo(s) -1.24 0.94 0.05; Mo(s) 1.51 0.86 0.10; Mo(s) 2.50 -1.66 0.03; Mo(s) 0.65 -4.26 0.08; Mo(s) 3.39 -4.34 0.14; Mo(s) 6.20 -4.34 0.04; Mo(s) 5.10 -1.69 0.10"}}, "run_times": ["a search for a fragment's poses with the learned potential PET-MAD (73 atoms): 282 s on 16 vCPUs (AMD EPYC).", "a search for a step's saddles with the learned potential PET-MAD (74 atoms): 312 s on 16 vCPUs (AMD EPYC).", "rev-vdW-DF2 search for a saddle and its ends in our DFT code, with the learned potential PET-MAD choosing the steps (74 atoms): 1,474 s on 16 vCPUs (Intel Xeon).", "rev-vdW-DF2 relaxation of a slab in our DFT code (64 atoms): 29 s on 16 vCPUs (AMD EPYC).", "rev-vdW-DF2 single point on a slab in our DFT code, with a search for lower electronic states, 3 runs (64 to 74 atoms): 19 to 715 s each on 16 vCPUs (AMD EPYC, Intel Xeon).", "r²SCAN+rVV10 single point on a slab in our DFT code, with a search for lower electronic states, 2 runs (64 to 74 atoms): 123 to 142 s each on 16 vCPUs (AMD EPYC).", "optB88-vdW single point on a slab in our DFT code, with a search for lower electronic states, 2 runs (64 to 74 atoms): 37 to 59 s each on 16 vCPUs (AMD EPYC).", "RPBE single point on a slab in our DFT code, with a search for lower electronic states, 2 runs (64 to 74 atoms): 32 to 59 s each on 16 vCPUs (AMD EPYC).", "searches for saddles and their ends with a learned potential, and not DFT (74 atoms): 6 s on one shared H100.", "rev-vdW-DF2 force constants of an adsorbate by finite differences in our DFT code, 2 runs (74 atoms): 398 to 1,854 s each on 16 vCPUs (AMD EPYC, Intel Xeon)."]}